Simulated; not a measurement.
{"formula": "BaPb3I8", "space_group": "R-3m", "property": "electric field gradients and quadrupole couplings", "method": {"name": "r²SCAN+rVV10", "program": "dft", "known_error": "In our tests on 74 crystals, 83 quadrupole couplings of various elements lay typically 10% from the measured ones, and within 25% four times in five, though small ones can be far off."}, "notes": ["The gradients are for atoms at rest. Vzz is the tensor's principal value of largest size. A coupling is the size of eQVzz/h, for the isotope's tabulated quadrupole moment Q (Stone, IAEA, INDC(NDS)-0833, 2021). A site's number counts its element's sites in the structure's order.", "Spin–orbit coupling is left out, which can move the gradients at and beside Pb and I. In our tests it moved some heavy elements' by next to nothing, and Bi's in Bi₂Se₃ by over half.", "We haven't compared a gradient at Pb1 and Pb2 with measurement, so the known error doesn't cover it.", "The remaining notes are on the crystal's structure and ground state.", "Without spin–orbit coupling, the gap in r²SCAN+rVV10 of a halide of Tl or Pb is typically about 10% too narrow.", "With spin–orbit coupling a gap in r²SCAN+rVV10 is usually too narrow, so it needn't be nearer the real one than the gap without."], "structure": {"cell": {"a": 4.689, "c": 84.007}, "sites": [["Ba", "3a", 0, 0, 0], ["Pb", "3b", 0, 0, 0.5], ["Pb", "6c", 0, 0, 0.4184], ["I", "6c", 0, 0, 0.0636], ["I", "6c", 0, 0, 0.1451], ["I", "6c", 0, 0, 0.2267], ["I", "6c", 0, 0, 0.309]], "relaxed_in": "r²SCAN+rVV10", "starting_structure": "a calculated one, made by putting other elements into a structure from the Materials Project or the Crystallography Open Database and relaxing it with the learned potential PET-OMat"}, "values": {"sites": {"Ba": {"Vzz_1e21_V_per_m2": -2.21, "asymmetry": 0.0, "isotope": "137Ba", "quadrupole_coupling_size_MHz": 12.6, "highest_NQR_line_MHz": 6.3}, "Pb1": {"Vzz_1e21_V_per_m2": 3.49, "asymmetry": 0.0}, "Pb2": {"Vzz_1e21_V_per_m2": 3.48, "asymmetry": 0.0}, "I1": {"Vzz_1e21_V_per_m2": -3.42, "asymmetry": 0.0, "Vzz_axis": "along c", "isotope": "127I", "quadrupole_coupling_size_MHz": 57.0, "highest_NQR_line_MHz": 17.1}, "I2": {"Vzz_1e21_V_per_m2": -3.38, "asymmetry": 0.0, "Vzz_axis": "along c", "isotope": "127I", "quadrupole_coupling_size_MHz": 56.3, "highest_NQR_line_MHz": 16.9}, "I3": {"Vzz_1e21_V_per_m2": -3.37, "asymmetry": 0.0, "Vzz_axis": "along c", "isotope": "127I", "quadrupole_coupling_size_MHz": 56.1, "highest_NQR_line_MHz": 16.8}, "I4": {"Vzz_1e21_V_per_m2": 3.19, "asymmetry": 0.0, "Vzz_axis": "along c", "isotope": "127I", "quadrupole_coupling_size_MHz": 53.1, "highest_NQR_line_MHz": 15.9}}}, "ground_state": {"method": "r²SCAN+rVV10", "program": "dft", "energy_above_hull_meV_per_atom": 42, "magnetic_order": "none"}, "notes_on_the_results": {"notes": ["By Löwdin's projections, I1's p orbital along the axis of Vzz holds 1.78 electrons, and the two across it 1.75 each on average; I2's p orbital along the axis of Vzz holds 1.78 electrons, and the two across it 1.75 each on average; I3's p orbital along the axis of Vzz holds 1.78 electrons, and the two across it 1.75 each on average. These counts move charge from anions to cations, so they compare only between sites with like neighbours, and to about 0.03 electron. In our tests an imbalance of under 0.2 electron followed the gradient poorly.", "The remaining notes are on the crystal's structure and ground state.", "Another structure of this formula, one from Alexandria in space group R-3m too but with its atoms arranged differently, lies 8 meV per atom below the crystal."]}, "run_times": {"this_property": ["r²SCAN+rVV10 single point with electric field gradients (12 atoms, 100 k-points): 52 s on 4 vCPUs (Intel Xeon).", "r²SCAN+rVV10 single point (12 atoms, 100 k-points): 76 s on 4 vCPUs (Intel Xeon).", "Together these used 8.5 vCPU-minutes."]}}